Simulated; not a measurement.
{"formula": "Sr3CaRh8", "space_group": "R3m", "property": "Bader charges", "method": {"name": "r²SCAN, with Bader's analysis of the density", "program": "our DFT code", "known_error": "In our tests on over 100 crystals, our DFT code's and VASP's mean charges of an element differed by 0.01 e in the median, and by about 0.3 e at most, in perchlorates, where our DFT code's match a calculation with all the electrons."}, "notes": ["A Bader charge is not an oxidation state: in a salt it's usually smaller, and in an alloy it also counts how the atoms share the space.", "Our own script averages the atoms' charges, and gives any maximum of the density on a bond between two like atoms of a non-metal or metalloid to those atoms.", "Electrons between the atoms, as in an electride, count as an atom's unless the density has a maximum there."], "caution": "The crystal's structure or ground state is in some doubt; see the notes after the results.", "structure": {"cell": {"a": 5.409, "c": 26.453}, "sites": [["Sr", "3a", 0, 0, 0], ["Sr", "3a", 0, 0, 0.1255], ["Sr", "3a", 0, 0, 0.5006], ["Ca", "3a", 0, 0, 0.6252], ["Rh", "3a", 0, 0, 0.3126], ["Rh", "3a", 0, 0, 0.8128], ["Rh", "9b", 0.1657, 0.8343, 0.8974], ["Rh", "9b", 0.1679, 0.8321, 0.3948]], "relaxed_in": "r²SCAN", "starting_structure": "a calculated one from the Alexandria database"}, "values": {"mean_charges_e": {"Sr": 1.28, "Ca": 1.35, "Rh": -0.65}, "mean_basin_volumes_Å3": {"Sr": 16.4, "Ca": 12.9, "Rh": 20.2}}, "ground_state": {"method": "r²SCAN", "program": "our DFT code", "energy_above_hull_meV_per_atom": 10, "magnetic_order": "ferromagnetic", "kind_of_order_is_decided_in_this_method": false}, "notes_on_the_results": {"notes": ["The remaining notes are on the crystal's structure and ground state.", "The magnetic order is undecided, since the lowest states are too close to rank with confidence. DFT often gives a metal weak moments that the real one lacks, so this one's may not be real.", "The ground state leaves out spin–orbit coupling, which is strong on Rh, and can change or remove the moments, and with them the order and any gap."]}, "run_times": {"this_property": ["Our DFT code, r²SCAN single point with Bader charges (12 atoms, 500 k-points, spin-polarised): 48 s on 16 vCPUs (AMD EPYC)."]}}